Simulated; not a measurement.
{"formula": "Tl2Ac2US6", "space_group": "C2/m", "property": "refractive index and optical absorption", "method": {"name": "r²SCAN+rVV10 by independent particles, moved to HSE06's gap, without excitons, local fields, phonons or spin–orbit coupling", "program": "dft", "known_error": "We have no test on magnets, and in our tests on 54 other crystals with direct gaps over 1.2 eV, it missed the refractive index measured below the gap by 3% on average."}, "notes": ["Spin–orbit coupling, which is left out, splits a partly filled f shell, and may change the gap and this spectrum markedly.", "The onsets share the error of HSE06's gap. We have no test on such magnets, and in our tests on four magnetic dioxides of actinides HSE06 missed the measured gap by 0.3 eV on average.", "The remaining notes are on the crystal's structure and ground state.", "A partly filled 5f shell has several states in r²SCAN, and a calculation can end in one that is up to 0.1 eV per atom above the lowest, with another gap and another ranking of the magnetic orders.", "The ground state's moments on uranium are the spins alone, without the orbital moments that spin–orbit coupling brings. The real moments on uranium, and their order, may be quite different, or they may vanish.", "r²SCAN puts the filled 5f levels of uranium too high and the empty ones too low, so the real gap may be much wider than r²SCAN's.", "With spin–orbit coupling a gap in r²SCAN+rVV10 is usually too narrow, so it needn't be nearer the real one than the gap without.", "r²SCAN+rVV10 can choose the wrong magnetic order, or give one to a crystal that really has none."], "caution": "The crystal's structure or ground state is in some doubt; see the notes after the results.", "structure": {"cell": {"a": 7.501, "b": 12.874, "c": 7.646, "beta": 109.16}, "sites": [["Tl", "4g", 0, 0.1682, 0], ["Ac", "4h", 0, 0.3344, 0.5], ["U", "2c", 0, 0, 0.5], ["S", "4i", 0.2318, 0, 0.2904], ["S", "8j", 0.2215, 0.1559, 0.7032]], "relaxed_in": "r²SCAN+rVV10", "starting_structure": "a calculated one from the Alexandria database"}, "values": {"refractive_index_at_long_wavelengths": 2.24, "electronic_permittivity": 5.01, "refractive_index_at_589_nm": 2.33, "refractive_index_at_589_nm_by_polarisation": {"nearly perpendicular to the ab plane": 2.28, "at 5° from a": 2.33, "along b": 2.37}, "birefringence_at_long_wavelengths": 0.075, "birefringence_at_589_nm": 0.09, "abbe_number": null, "onset_of_direct_absorption_at_1_per_μm_eV": 2.76, "onset_above_band_gap_eV": 0.14, "onset_of_direct_absorption_at_10_per_μm_eV": 4.34, "direct_absorption_at_589_nm_per_μm": 0, "efficiency_of_an_ideal_solar_cell_0.5_μm_thick_by_direct_absorption_percent": 3.9}, "ground_state": {"method": "r²SCAN+rVV10", "program": "dft", "energy_above_hull_meV_per_atom": 124, "magnetic_order": "antiferromagnetic", "kind_of_order_is_decided_in_this_method": false}, "notes_on_the_results": {"notes": ["Every transition is moved up by 1.72 eV, which makes the least direct gap 2.63 eV, as in HSE06. That is also its band gap, to within 0.02 eV.", "The transition across r²SCAN+rVV10's least direct gap is forbidden or nearly so: its Kane energy 2|p|²/m is under 0.01 eV. The first transition at that point whose mean Kane energy is 1 eV or more lies 2.75 eV higher.", "Some polarisation reaches 1 per μm at 2.74 eV, and each has done so by 3.42 eV. But they don't all reach it at once until 3.67 eV.", "Up to 10 eV, the mean ε₂, smoothed by 0.1 eV, has a peak of 11 at 6.6 eV.", "The mean index rises by 0.0762 from 656 to 486 nm, for an Abbe number of 17.4, which doesn't count, since the crystal absorbs at or near those wavelengths.", "Sunlight (AM1.5G) offers 4.8 mA/cm² above the band gap of 2.62 eV, of which a film 500 nm thick on a mirror, with no reflection at its front, absorbs 1.9. With only the radiative loss of a perfect absorber with that gap, a film's efficiency would be 3.9%. That is as uncertain as the absorption near the edge.", "The shift exceeds the gap that it corrects, so the strength of the absorption near the edge is uncertain. Where that absorption is strong, the index is uncertain too, even at long wavelengths. In a magnet one shift for all transitions is crude, and those within an ion's own shell, which colour many such crystals, are missing. Its magnetic order, with its orbitals, has less symmetry than the given structure, and so adds to any difference between polarisations. Domains, or warmth, would average that part out. With Tl and uranium, spin–orbit coupling could lower the edge by anything from almost nothing to about 1.2 eV, and no value from this spectrum is corrected for that. If p, d or f levels of Tl and uranium form a band edge, spin–orbit coupling mixes them, which can brighten a weak or forbidden transition, though not one that parity forbids, and can shrink the spread between polarisations. r²SCAN+rVV10 misplaces the f levels of uranium, so the transitions from or to them are unreliable.", "The remaining notes are on the crystal's structure and ground state.", "The magnetic order is undecided, since the lowest states are too close to rank with confidence. The spins lie 7.4 Å or more apart and hardly couple, so they would be paramagnetic at all but the lowest temperatures.", "The gap depends on the order: in r²SCAN+rVV10 and on the same k-points, another state, with a net moment of 2.0 μB per formula unit, has a gap that is 0.08 eV narrower.", "In its magnetic order, a distortion strains the crystal by up to 0.2%, which is averaged out in the structure that is given."]}, "run_times": {"this_property": ["HSE06 single point with band energies, 2 runs (22 atoms, 8 k-points, bands at 4 k-points, spin-polarised): 25 to 49 min each on 32 vCPUs (Intel Xeon).", "PBEsol+U single point, 2 runs (22 atoms, 4 k-points, spin-polarised): 23 s to 7.6 min each on 4 vCPUs (Intel Xeon).", "PBEsol+U search for the lowest filling of the orbitals (22 atoms, 4 k-points, spin-polarised, light settings): 7.2 min on 4 vCPUs (Intel Xeon).", "r²SCAN+rVV10 single point with independent-particle optics, with its SCF unconverged, 2 runs (22 atoms, 90 k-points, spin-polarised): 7.8 min (193 empty bands) and 16 min (1 k-point for the optics, 108 empty bands) on 16 vCPUs (Intel Xeon).", "r²SCAN+rVV10 single point with independent-particle optics, 2 runs (22 atoms, 90 k-points, spin-polarised): 16 min (1 k-point for the optics, 108 empty bands) and 58 min (193 empty bands, k·p interpolation between the k-points) on 32 vCPUs (Intel Xeon).", "Together these used 86 vCPU-hours."]}}